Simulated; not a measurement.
{"formula": "IrMoO6", "space_group": "P2_1/c", "property": "magnetic moments under pressure", "method": {"name": "r²SCAN, from cells of slightly less and more volume with the shape and atoms relaxed, at 0 K", "program": "dft", "known_error": "In our tests of r²SCAN on three strongly magnetic metals, the net moment's fall with pressure was within 12% of the measured one in two of them, but three times too small in YFe₂, and in 29 crystals whose d ln m/d ln V was 1 or more, another meta-GGA found no magnetic order in half, and typically differed by a factor of two in the rest."}, "notes": ["The values leave out spin–orbit coupling.", "The remaining notes are on the crystal's structure and ground state.", "Without a U, r²SCAN can turn an insulating oxide or halide with moments into a metal.", "The magnetic orders were compared without spin–orbit coupling, which is strong on Ir, and can change which is lowest.", "r²SCAN can give a metal moments that are too large, or that the real one lacks, and can choose the wrong order."], "caution": "Some of these results are doubtful; see the notes after them.", "values": {"log_moment_slope_with_log_volume": -1.55, "hydrostatic_bulk_modulus_GPa": 37.2}, "structure": {"cell": {"a": 5.203, "b": 5.255, "c": 9.076, "beta": 124.97}, "sites": [["Ir", "2a", 0, 0, 0], ["Mo", "2d", 0.5, 0, 0.5], ["O", "4e", 0.1799, 0.2101, 0.472], ["O", "4e", 0.2625, 0.709, 0.4718], ["O", "4e", 0.3053, 0.0081, 0.2494]], "relaxed_in": "r²SCAN", "starting_structure": "a calculated one from the Alexandria database"}, "ground_state": {"method": "r²SCAN", "program": "dft", "energy_above_hull_meV_per_atom": 123, "magnetic_order": "antiferromagnetic"}, "notes_on_the_results": {"notes": ["With 2% less and more volume (steps of 0.02 in ln V), and the shape and atoms relaxed, in the same magnetic order, the pressure changes by +0.80 and −0.69 GPa, which is a bulk modulus of 37.2 GPa. Each 1% of volume changes a by 0.47%, b by 0.19% and c by 0.38%, and the angles too.", "The integral of the spin density's size, which is 0.19 μB per atom, changes by +2.93% when squeezed and by −3.27% when stretched, so d ln m/d ln V is −1.55.", "Its elastic constants didn't settle whether the structure is mechanically stable, and these results are for it with its symmetry kept.", "The remaining notes are on the crystal's structure and ground state.", "Spin–orbit coupling takes the ground state's density of states at the Fermi level from 0.15 to 0.21 per eV per atom."]}, "run_times": {"this_property": ["r²SCAN relaxation in a fixed cell, 7 runs (16 atoms, 420 k-points, spin-polarised): from 39 s (1 step) to 2.1 min (5 steps) on 16 vCPUs (AMD EPYC), summing to 9.7 min."]}}